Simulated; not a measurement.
{"material": "A free film of monoclinic (P2₁/c) ZrO2 with (110) faces, 8 layers of cations thick, at its crystal's own lattice, with 4 × (H2O taken up) on each face of the cell", "series": ["A free film of monoclinic (P2₁/c) ZrO2 with (110) faces, 8 layers of cations thick, at its crystal's own lattice, with both faces ended alike. What changes is the ending.", "A free film of a compound in the phase monoclinic (P2₁/c) with (110) faces, 8 layers of cations thick, at its crystal's own lattice, with 4 × (H2O taken up) on each face of the cell. What changes is the compound.", "A free film of ZrO2 with faces that come from the fluorite cube's {110}, 8 layers of cations thick, at its crystal's own lattice, with 4 × (H2O taken up) on each face of the cell. What changes is the phase and its face.", "A free film of monoclinic (P2₁/c) ZrO2 with (110) faces, 8 layers of cations thick, at its crystal's own lattice, with n × (H2O taken up) on each face of the cell. What changes is the number n."], "method": "Plane-wave PAW DFT in VASP 6.6.1, with static nuclei and a 600 eV cutoff, on a neutral periodic film of Zr16O40H16 with 14 Å of vacuum and a dipole correction. It was cut from the crystal's r²SCAN+rVV10 structure (indexed on a cell of 5.130, 5.234 and 5.291 Å at 90.0°, 99.1° and 90.0°), with a face of 5.291 × 7.328 Å at 96.4°. Energies are on a 2×1 k-mesh that is shifted off Γ. Levels are on a 2×2 one with Γ, which can miss a band's edge, and so are HSE06's energies, as differences from r²SCAN+rVV10's. One-shot HSE06 is HSE06's energy and levels on r²SCAN+rVV10's orbitals, without self-consistency. There is no vibrational energy, substrate or electrode. The learned potential PET-MAD, with an electrostatic term of ours, relaxed 957 arrangements of a face on 1 cut of the crystal, with the inside held, and then 48 whole films. With its steps, r²SCAN+rVV10 relaxed 4 structures, and this is the lowest that keeps the phase. The others ended +0.08, +0.12 and +0.16 eV from it. No larger cell was searched, and no other phase unless the film fell into it. Every atom was free, with no symmetry. The other functionals' values are single points on that structure and on its crystal's. By our own marks, a film keeps its phase if at most a twentieth of its middle layers' bonds break, as few are new, and as vectors they lie within 0.42 Å of the crystal's on average. A bond that moves by over 1.2 Å counts as broken.", "known_errors": ["r²SCAN+rVV10's adsorption energies of water, with no vibrations, against 10 heats measured on oxides' powders: 39% off on average (our mark is 25%), and 10 are too large in size; the changes between them are 59% off (mark 50%), and 26 of 33 go the right way. This missed our marks.", "r²SCAN+rVV10's adsorption energies of water and ammonia, with no vibrations, against 6 from thermal desorption off single faces of TiO2 and MgO: 24% off on average (our mark is 25%), and 5 are too large in size; the changes between them are 40% off (mark 50%), and 6 of 6 go the right way. This met our marks.", "r²SCAN+rVV10's surface energies with water, against 7 measured on powders: 62% off on average (our mark is 25%), and 0 are too large in size; the changes between them are 92% off (mark 50%), and 13 of 17 go the right way. This missed our marks.", "The crystals' ionisation energies in HSE06, one-shot or self-consistent, against 9 from photoemission on oxides and GaN: 7% off on average (our mark is 10%), and 3 are too large in size; the changes between them are 71% off (mark 50%), and 24 of 27 go the right way. This missed our marks.", "A search with twice the effort, from another seed, found a lower form, by over 0.02 J/m², in 3 of 34 films with an ending or moved ions that keep their phase. The largest gain was 0.09 J/m², or 8% of their mean surface energy.", "The records give the forms so found, but a film with no such start may have missed as much.", "With hydrogen on the faces, the levels depend on which of several nearly tied arrangements is lowest. In 33 of our first 94 watered films with several forms, those within 0.1 eV of each other differed by over 0.5 eV in the vacuum's step, and by up to 1.9 eV, or 30% of an ionisation energy.", "In PBEsol, Quantum ESPRESSO's energies for each area differ from VASP's by 1.1% on average, in 82 of our bare films.", "On average over the 319 of our bare ZrO2 films that had both, one-shot HSE06 differs from self-consistent HSE06 by 0.2% in the energy for each area, +0.05 eV (+0.6%) in the ionisation energy and +0.12 eV (+2.4%) in the gap."], "doubts": ["Some of these results are doubtful; see the notes after them."], "thickness_at_the_crystal's_density_nm": 1.46, "r²SCAN+rVV10_phase": "Of the 78 bonds that its middle has as cut, it has broken 0, and it has made 0 new. As vectors they lie 0.03 Å from the crystal's. The coordination there is 6.7. So it keeps its phase.", "energies": {"about": "The film's energy over that of its crystal and the gases, for the area of its two faces, so it's their mean. The cell takes up 8 H2O, as free molecules at 0 K.", "surface_energy_J_per_m2": {"r²SCAN+rVV10": -0.637, "r²SCAN": -0.622, "PBEsol": -0.686, "LDA": -1.103, "one-shot HSE06": -0.452}, "the_compound's_usual_phase": "monoclinic (P2₁/c)", "the_film's_energy_over_that_phase's_crystal_and_the_gases_meV_per_cation": {"r²SCAN+rVV10": -191.6, "r²SCAN": -187.2, "PBEsol": -206.3, "LDA": -331.7, "one-shot HSE06": -136.0}, "coverage": "10.38 × (H2O taken up) per nm²", "energy_of_the_change_from_the_bare_film_eV": {"for": "each (H2O taken up)", "r²SCAN+rVV10": -1.413, "r²SCAN": -1.271, "PBEsol": -1.238, "LDA": -1.603, "one-shot HSE06": -1.097, "methods_agree_on_the_sign": "yes"}}, "r²SCAN+rVV10_stress": {"about": "The film's stress beyond its crystal's, as the mean of its two faces. It's positive where a face would shrink, and x is along the cell's first axis.", "surface_stress_N_per_m": {"xx": 0.44, "yy": 0.35, "xy": 0.53}}, "levels_eV": {"the_top's_vacuum_over_the_bottom's": {"r²SCAN+rVV10": 0.0, "r²SCAN": 0.0, "PBEsol": 0.0, "LDA": 0.0}, "about_the_edges": "Against the vacuum beside each face. The film's own edges are its last filled and first empty levels, wherever in the film they lie. The crystal's edges are those of the bulk, placed by the mean potential at the middle layers' cations, so they leave out surface states and confinement.", "the_film's_own_edges": {"r²SCAN+rVV10": {"top": {"ionisation_energy": 6.83, "electron_affinity": 2.5}, "bottom": {"ionisation_energy": 6.83, "electron_affinity": 2.5}, "gap": 4.33}, "one-shot HSE06": {"top": {"ionisation_energy": 7.56, "electron_affinity": 2.06}, "bottom": {"ionisation_energy": 7.57, "electron_affinity": 2.06}, "gap": 5.51}}, "the_crystal's_edges": {"r²SCAN+rVV10": {"top": {"ionisation_energy": 6.8, "electron_affinity": 2.65}, "bottom": {"ionisation_energy": 6.8, "electron_affinity": 2.65}, "gap": 4.15}, "one-shot HSE06": {"top": {"ionisation_energy": 7.53, "electron_affinity": 2.22}, "bottom": {"ionisation_energy": 7.53, "electron_affinity": 2.22}, "gap": 5.31}}, "change_in_the_crystal's_ionisation_energy_from_the_bare_film_as_the_faces'_mean": {"r²SCAN+rVV10": 0.72, "one-shot HSE06": 0.72, "methods_agree_on_the_sign": "yes"}}, "r²SCAN+rVV10_structure": {"about": "Coordinations are Hoppe's effective ones, with their weighted bond lengths. An anion's charge is Bader's, with its hydrogens'. A face's anions are those down to 1.2 Å under its outer layer of cations.", "space_group_within_0.05_A": "P-1", "its_cut_leaves_two_like_faces": true, "the_crystal": {"coordination": 6.7, "bond_A": 2.143, "bader_charge_e": 2.67, "anions": ["4 O on 3 cations at 2.10 Å, -1.31 e", "4 O on 4 cations at 2.21 Å, -1.36 e"]}, "layers_of_cations_from_the_top": {"coordination": [6.6, 6.8, 6.7, 6.7, 6.7, 6.7, 6.8, 6.6], "bond_A": [2.141, 2.143, 2.144, 2.145, 2.145, 2.144, 2.143, 2.141], "bader_charge_e": [2.69, 2.68, 2.68, 2.68, 2.68, 2.68, 2.68, 2.69]}, "spacings_between_them_A": [1.557, 2.088, 1.546, 2.104, 1.545, 2.088, 1.558], "their_changes_from_the_crystal's_percent": [2.5, -1.5, 1.7, -0.8, 1.7, -1.5, 2.5], "each_face's_anions_and_any_foreign_ones_inside": {"top": ["3 O on 3 cations at 2.09 Å, -1.30 e", "2 OH on 1 cation at 2.15 Å, -0.70 e", "1 OH on 2 cations at 2.18 Å, -0.70 e", "1 OH on 3 cations at 2.27 Å, -0.71 e", "1 OH2 on 0 cations, +0.00 e", "1 OH2 on 1 cation at 2.23 Å, -0.01 e"], "bottom": ["3 O on 3 cations at 2.09 Å, -1.30 e", "2 OH on 1 cation at 2.15 Å, -0.70 e", "1 OH on 2 cations at 2.18 Å, -0.70 e", "1 OH on 3 cations at 2.27 Å, -0.71 e", "1 OH2 on 0 cations, +0.00 e", "1 OH2 on 1 cation at 2.23 Å, -0.01 e"]}, "cell_A": [[5.291, 0.0, 0.0], [-0.814, 7.283, 0.0], [0.0, 0.0, 31.7]], "fractional_positions": {"O": "0.6689 0.5705 0.7791; 0.1359 0.8151 0.7575; 0.3078 0.1768 0.7527; 0.8018 0.2111 0.7517; 0.3925 0.5117 0.7101; 0.5641 0.8894 0.7037; 0.9121 0.5281 0.6999; 0.0614 0.0086 0.6820; 0.7395 0.2356 0.6634; 0.2613 0.3397 0.6426; 0.4074 0.7352 0.6380; 0.9058 0.7298 0.6364; 0.4774 0.0331 0.5928; 0.9798 0.0455 0.5910; 0.6302 0.4286 0.5889; 0.1439 0.5273 0.5669; 0.8268 0.7608 0.5476; 0.3410 0.8566 0.5264; 0.9879 0.2441 0.5238; 0.4885 0.2531 0.5221; 0.5584 0.5507 0.4779; 0.0590 0.5596 0.4763; 0.7059 0.9470 0.4736; 0.2200 0.0429 0.4524; 0.9031 0.2764 0.4332; 0.4169 0.3750 0.4112; 0.0672 0.7582 0.4090; 0.5696 0.7705 0.4072; 0.1411 0.0736 0.3637; 0.6395 0.0682 0.3621; 0.7856 0.4639 0.3575; 0.3073 0.5677 0.3366; 0.9857 0.7948 0.3180; 0.1348 0.2752 0.3002; 0.4832 0.9135 0.2964; 0.6543 0.2915 0.2900; 0.2454 0.5918 0.2484; 0.7393 0.6262 0.2473; 0.9110 0.9880 0.2425; 0.3777 0.2318 0.2209", "H": "0.2403 0.7562 0.7771; 0.8736 0.1594 0.7763; 0.7366 0.4530 0.7751; 0.8120 0.6607 0.7717; 0.2526 0.0434 0.7575; 0.5008 0.1945 0.7530; 0.4987 0.5373 0.7361; 0.6310 0.9707 0.7262; 0.4164 0.8321 0.2739; 0.5480 0.2656 0.2640; 0.5463 0.6083 0.2470; 0.7945 0.7596 0.2425; 0.2345 0.1416 0.2283; 0.3102 0.3492 0.2248; 0.1737 0.6434 0.2237; 0.8062 0.0467 0.2230", "Zr": "0.0769 0.2824 0.7009; 0.1704 0.7563 0.6929; 0.6297 0.4946 0.6522; 0.7154 0.9692 0.6435; 0.1742 0.7982 0.5845; 0.2609 0.2752 0.5794; 0.7081 0.0153 0.5361; 0.7929 0.4886 0.5303; 0.2539 0.3152 0.4698; 0.3388 0.7885 0.4639; 0.7861 0.5287 0.4207; 0.8727 0.0056 0.4155; 0.3315 0.8342 0.3566; 0.4173 0.3090 0.3479; 0.8764 0.0469 0.3071; 0.9700 0.5208 0.2991"}}, "notes_on_the_results": {"doubts": ["Some of its molecules are on no cation, and can turn at little cost, so its levels and the vacuum's step are those of just one of many nearly tied arrangements."]}, "run_times": ["a crystal's r²SCAN+rVV10 relaxation in VASP, with steps from PET-MAD (12 atoms): 274 s on 16 vCPUs (AMD EPYC).", "a search of the faces with the learned potential PET-MAD, 5 runs (48 to 72 atoms): 105 to 829 s each on 16 vCPUs (AMD EPYC, Intel Xeon).", "a film's r²SCAN+rVV10 relaxation in VASP, with steps from PET-MAD, 5 runs (48 to 72 atoms): 566 to 731 s each on 16 vCPUs (AMD EPYC, Intel Xeon).", "relaxations with the learned potential PET-MAD, 2 runs (48 to 72 atoms): 30 to 44 s each on 8 vCPUs (AMD EPYC).", "a film's single points in VASP, in r²SCAN+rVV10, r²SCAN, PBEsol and the LDA, with Bader's charges by critic2, 2 runs (48 to 72 atoms): 1,036 to 1,426 s each on 16 vCPUs (AMD EPYC, Intel Xeon).", "a film's one-shot HSE06 single point in VASP, after one in r²SCAN+rVV10, 2 runs (48 to 72 atoms): 578 to 1,302 s each on 16 vCPUs (Intel Xeon).", "a crystal's single points in VASP, in r²SCAN+rVV10, r²SCAN, PBEsol and the LDA, with Bader's charges by critic2 (12 atoms): 163 s on 8 vCPUs (Intel Xeon).", "a crystal's one-shot HSE06 single point in VASP, after one in r²SCAN+rVV10, 2 runs (12 atoms): 160 to 197 s each on 8 vCPUs (AMD EPYC, Intel Xeon).", "a crystal's single points in VASP, in r²SCAN+rVV10, r²SCAN, PBEsol and the LDA, with Bader's charges by critic2 (12 atoms): 179 s on 16 vCPUs (AMD EPYC).", "a film's HSE06 single point in VASP, after one in r²SCAN+rVV10 (48 atoms): 4,874 s on 32 vCPUs (AMD EPYC).", "a crystal's HSE06 single point in VASP, after one in r²SCAN+rVV10 (12 atoms): 1,028 s on 32 vCPUs (AMD EPYC).", "a molecule's r²SCAN+rVV10 relaxation in VASP, and its single points in the other functionals (3 atoms): 457 s on 16 vCPUs (AMD EPYC)."]}